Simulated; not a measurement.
{"formula": "HfSnSe4", "space_group": "P2/m", "property": "one free layer's structure and bands, and the energy to peel it off the crystal", "method": {"name": "r²SCAN+rVV10", "program": "dft", "known_error": "In our tests its exfoliation energies lay within the wide scatter of measurements for three crystals and 35% under the one measurement for a fourth, and of gapless layers only graphene has been compared, whose work function it put 0.3 eV too low."}, "notes": ["The layer's values leave out spin–orbit coupling.", "The shortest contact between the crystal's layers is Se–Se.", "The layer was relaxed with about 14 Å of vacuum between its images, keeping its symmetry, and wasn't tested for distortions or unstable vibrations. Its cell is converged to about 0.3% by its stress, with any steps made between relaxations in fixed cells.", "The space group and the ground state are the bulk crystal's, as are the sizes of the errors in the later notes, though their warnings about the method hold for the layer too."], "caution": "Some of these results are doubtful; see the notes after them.", "values": {"exfoliation_energy_meV_per_Å2": 17.5, "exfoliation_energy_meV_per_atom": 73, "layer_band_gap_eV": 0.0, "layer_states_at_fermi_level_per_eV_per_atom": 0.1, "layer_band_overlap_eV": 0.05, "layer_work_function_eV": 6.14, "layer_magnetic_order": "none", "layer_thickness_between_outermost_nuclei_Å": 3.14, "layer_strain_when_freed_percent": {"least": -0.3, "greatest": -0.2}, "layer_spacing_in_the_crystal_Å": 6.2, "shortest_contact_between_layers_Å": 3.74}, "structure": {"free_layer": {"layer_group_in_its_standard_setting": "p2/m11", "cell": {"a": 3.773, "b": 6.635, "gamma": 90.0}, "columns": ["element", "x", "y", "height_Å"], "atoms": [["Hf", 0.0, 0.0, 0.0], ["Sn", 0.5, 0.5, 0.0], ["Se", 0.5, 0.8417, -1.572], ["Se", 0.0, 0.3339, -1.565], ["Se", 0.0, 0.6661, 1.565], ["Se", 0.5, 0.1583, 1.572]], "relaxed_in": "r²SCAN+rVV10"}, "bulk_crystal": {"cell": {"a": 6.652, "b": 3.78, "c": 6.201, "beta": 91.49}, "sites": [["Hf", "1a", 0, 0, 0], ["Sn", "1e", 0.5, 0.5, 0], ["Se", "2m", 0.3273, 0, 0.7484], ["Se", "2n", 0.1634, 0.5, 0.2532]], "relaxed_in": "r²SCAN+rVV10", "starting_structure": "a calculated one from the Alexandria database"}}, "ground_state": {"method": "r²SCAN+rVV10", "program": "dft", "energy_above_hull_meV_per_atom": 56, "magnetic_order": "none"}, "notes_on_the_results": {"notes": ["The layer's bands overlap only slightly, and the method makes gaps too narrow, so the real layer may have one."]}, "run_times": {"this_property": ["r²SCAN+rVV10 single point, 11 runs (6 atoms): from 15 s to 36 s (both of those: 1,485 k-points) on 16 vCPUs (AMD EPYC), summing to 4.1 min.", "r²SCAN+rVV10 single point, 2 runs (6 atoms, 135 k-points, cell with vacuum): 21 to 22 s each on 4 vCPUs.", "r²SCAN+rVV10 relaxation in a fixed cell, 4 runs (6 atoms, 135 k-points, cell with vacuum): from 13 s (4 steps) to 18 s (6 steps) on 16 vCPUs (AMD EPYC), summing to 60 s.", "r²SCAN+rVV10 single point with band energies, 2 runs (6 atoms, 135 k-points, cell with vacuum): 10 s (bands at 40 k-points) and 15 s (bands at 177 k-points) on 16 vCPUs (AMD EPYC).", "Together these used 92 vCPU-minutes."]}}